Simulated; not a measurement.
{"series": "Permittivity and gap: anatase TiO₂ with 1 Ga for Ti and 1 M for Ti in 16 formula units, in the lowest arrangement found, stress-free", "what_changes": "M", "about": "These values are gathered from the members' own records, and the series may have further members that aren't given here. A pair of members is compared in the methods that have both. The methods disagree on it if two put it in opposite orders, each by more than any stated margin, and it's otherwise too close to tell if one is within that margin. Signs are counted likewise. A percentage is null where the mean size is within the margin. Agreement between methods doesn't show that they're right.", "quantities": [{"quantity": "1000 over the mean static permittivity", "methods_and_checks": ["DFT in VASP at 0 K, in small ordered cells, from structures that the learned potential PET-MAD proposed. Each functional has its own relaxations. A ferroelectric cell's permittivity is that of one frozen domain. So a dopant or strain that makes it more polar can lower it here, and yet raise it at room temperature, by bringing the Curie point nearer. No such permittivity has a check against measurements. Of the checks against measurements that bear on such cells, r²SCAN+rVV10 passed 1 and missed 3, as the members' records say. It missed the check of changes with doping and alloying. A doped cell is one arrangement in one shape of cell, either of which can decide the sign of a change."], "members": [{"member": "P", "note": "As the cell repeats, its added Ga and P atoms form endless rows of sites under 4 Å apart. By formal charges, its ions' shifts give a polarisation in µC/cm² of 10.1 in r²SCAN+rVV10, 9.9 in PBEsol and 10 in the LDA. Its own record lists a doubt.", "r²SCAN+rVV10": 25.6, "PBEsol": 24.0, "LDA": 27.2}, {"member": "Sb", "r²SCAN+rVV10": 24.1, "PBEsol": 21.9, "LDA": 26.1}, {"member": "Ta", "note": "As the cell repeats, its added Ga and Ta atoms form endless rows of sites under 4 Å apart.", "r²SCAN+rVV10": 23.3, "PBEsol": 21.4, "LDA": 25.0}, {"member": "V", "note": "By formal charges, its ions' shifts give a polarisation in µC/cm² of 4.2 in r²SCAN+rVV10, 4.2 in PBEsol and 3.9 in the LDA. Its own record lists a doubt.", "r²SCAN+rVV10": 22.5, "PBEsol": 21.0, "LDA": 22.8}], "agreement": {"margin": 0.4, "all methods": {"on_each_member's_sign": {"agree": 4, "disagree": 0}, "on_each_pair's_order": {"agree": 5, "disagree": 0, "too_close_to_tell": 1}}, "PBEsol against r²SCAN+rVV10": {"on_each_member's_sign": {"agree": 4, "disagree": 0}, "on_each_pair's_order": {"agree": 5, "disagree": 0, "too_close_to_tell": 1}, "mean_difference": -1.8, "mean_absolute_difference_as_percent_of_the_mean_size": 7.5, "mean_absolute_difference_in_changes_between_members_as_percent_of_their_mean_size": 23.8}, "LDA against r²SCAN+rVV10": {"on_each_member's_sign": {"agree": 4, "disagree": 0}, "on_each_pair's_order": {"agree": 6, "disagree": 0}, "mean_difference": 1.4, "mean_absolute_difference_as_percent_of_the_mean_size": 5.9, "mean_absolute_difference_in_changes_between_members_as_percent_of_their_mean_size": 51.5}}}, {"quantity": "the permittivity between fields of ±1 MV/cm along the most polarisable axis", "methods_and_checks": ["DFT in VASP at 0 K, in small ordered cells, from structures that the learned potential PET-MAD proposed. Each functional has its own relaxations. Of the checks against measurements that bear on such cells, r²SCAN+rVV10 passed none and missed 1, as the members' records say. A doped cell is one arrangement in one shape of cell, either of which can decide the sign of a change."], "members": [{"member": "P", "note": "As the cell repeats, its added Ga and P atoms form endless rows of sites under 4 Å apart. Its own record lists a doubt.", "r²SCAN+rVV10": 47.7, "PBEsol": 52.0, "LDA": 42.3}, {"member": "Sb", "r²SCAN+rVV10": 50.1, "PBEsol": 55.0, "LDA": 45.4}, {"member": "Ta", "note": "As the cell repeats, its added Ga and Ta atoms form endless rows of sites under 4 Å apart.", "r²SCAN+rVV10": 52.7, "PBEsol": 58.0, "LDA": 48.2}, {"member": "V", "note": "The field switches it in the LDA. Its own record lists a doubt.", "r²SCAN+rVV10": 54.9, "PBEsol": 58.8, "LDA": 84.8}], "agreement": {"margin": 1.6, "all methods": {"on_each_member's_sign": {"agree": 4, "disagree": 0}, "on_each_pair's_order": {"agree": 5, "disagree": 0, "too_close_to_tell": 1}}, "PBEsol against r²SCAN+rVV10": {"on_each_member's_sign": {"agree": 4, "disagree": 0}, "on_each_pair's_order": {"agree": 5, "disagree": 0, "too_close_to_tell": 1}, "mean_difference": 4.6, "mean_absolute_difference_as_percent_of_the_mean_size": 9.0, "mean_absolute_difference_in_changes_between_members_as_percent_of_their_mean_size": 19.8}, "LDA against r²SCAN+rVV10": {"on_each_member's_sign": {"agree": 4, "disagree": 0}, "on_each_pair's_order": {"agree": 6, "disagree": 0}, "mean_difference": 3.82, "mean_absolute_difference_as_percent_of_the_mean_size": 21.7, "mean_absolute_difference_in_changes_between_members_as_percent_of_their_mean_size": 438.4}}}, {"quantity": "the gap, in eV", "methods_and_checks": ["DFT in VASP at 0 K, in small ordered cells, from structures that the learned potential PET-MAD proposed. Each functional has its own relaxations, but for the hybrids and any G₀W₀, which are on the r²SCAN+rVV10 structures. Of the checks against measurements that bear on such cells, HSE06 passed 1 and missed none, as the members' records say. A doped cell is one arrangement in one shape of cell, either of which can decide the sign of a change."], "members": [{"member": "P", "note": "As the cell repeats, its added Ga and P atoms form endless rows of sites under 4 Å apart. Its own record lists a doubt.", "r²SCAN+rVV10": 2.51, "PBEsol": 2.12, "LDA": 2.09, "HSE06": 3.66, "dielectric-dependent hybrid": 3.6}, {"member": "Sb", "r²SCAN+rVV10": 2.65, "PBEsol": 2.27, "LDA": 2.23, "HSE06": 3.82, "dielectric-dependent hybrid": 3.72}, {"member": "Ta", "note": "As the cell repeats, its added Ga and Ta atoms form endless rows of sites under 4 Å apart.", "r²SCAN+rVV10": 2.6, "PBEsol": 2.21, "LDA": 2.18, "HSE06": 3.76, "dielectric-dependent hybrid": 3.63}, {"member": "V", "note": "Its own record lists a doubt.", "r²SCAN+rVV10": 2.29, "PBEsol": 2.01, "LDA": 1.93, "HSE06": 3.41, "dielectric-dependent hybrid": 3.29}], "agreement": {"margin": 0.02, "all methods": {"on_each_member's_sign": {"agree": 4, "disagree": 0}, "on_each_pair's_order": {"agree": 6, "disagree": 0}}, "PBEsol against r²SCAN+rVV10": {"on_each_member's_sign": {"agree": 4, "disagree": 0}, "on_each_pair's_order": {"agree": 6, "disagree": 0}, "mean_difference": -0.36, "mean_absolute_difference_as_percent_of_the_mean_size": 14.3, "mean_absolute_difference_in_changes_between_members_as_percent_of_their_mean_size": 29.1}, "LDA against r²SCAN+rVV10": {"on_each_member's_sign": {"agree": 4, "disagree": 0}, "on_each_pair's_order": {"agree": 6, "disagree": 0}, "mean_difference": -0.405, "mean_absolute_difference_as_percent_of_the_mean_size": 16.1, "mean_absolute_difference_in_changes_between_members_as_percent_of_their_mean_size": 15.4}, "HSE06 against r²SCAN+rVV10": {"on_each_member's_sign": {"agree": 4, "disagree": 0}, "on_each_pair's_order": {"agree": 6, "disagree": 0}, "mean_difference": 1.15, "mean_absolute_difference_as_percent_of_the_mean_size": 45.8, "mean_absolute_difference_in_changes_between_members_as_percent_of_their_mean_size": 13.7}, "dielectric-dependent hybrid against r²SCAN+rVV10": {"on_each_member's_sign": {"agree": 4, "disagree": 0}, "on_each_pair's_order": {"agree": 6, "disagree": 0}, "mean_difference": 1.05, "mean_absolute_difference_as_percent_of_the_mean_size": 41.7, "mean_absolute_difference_in_changes_between_members_as_percent_of_their_mean_size": 26.5}}}]}